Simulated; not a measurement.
{"formula": "Y2Co3Ga5", "space_group": "Ibam", "property": "relaxed structure and formation energy", "method": {"name": "r²SCAN", "program": "dft", "known_error": "On magnetic metals in our tests, it missed measured formation enthalpies by 0.08 eV per atom and volumes by 2% on average. Its competing phases and elements may have used any of our builds. Put on one zero, their energies agreed within 0.13 meV per atom in nine of ten, but about one magnetic run in fifty ended in another state."}, "notes": ["A learned potential took the relaxation's first steps, and DFT finished it. No distortion of lower symmetry was looked for, except any that an order of spins or orbitals brings, so the crystal may be unstable against one.", "The hull is built from a list of measured and predicted phases of these elements, in the same method. Most of those were relaxed by a learned potential and then loosely by DFT, which in a few left the potential's cell as it was.", "In our tests the cohesive energies of 22 transition metals missed by 0.4 eV per atom on average, and a compound carries its elements' errors in proportion.", "The states at the Fermi level are averaged over about 0.1 eV.", "A label such as Co1 counts that element's sites, in the structure's order.", "The formation energy is relative to hcp Y (ferromagnetic in r²SCAN, unlike the real metal; the moments lower that metal by about 40 meV per Y atom), ferromagnetic fcc Co (lower in r²SCAN than its usual form) and α-Ga.", "Our list of phases has no other structure of this formula, so none was compared.", "r²SCAN puts the magnetic metals Cr, Fe and Co too low in energy beside many of their compounds, so one that has been made can seem unstable, most of all where that element is among its competing phases. In our tests, the formation energies of CoSb, Co₂P, Zr₂Co, HfCo₂, FeGe, FeSi and Cr₃Si lay about 0.1 to 0.2 eV per atom above measured ones, but those of Pt's alloys with Cr or Fe (CrPt₃, FePt, FePt₃ and Fe₃Pt) lay about as far below.", "r²SCAN can give a metal moments that are too large, or that the real one lacks, and can choose the wrong order."], "values": {"formation_energy_eV_per_atom": -0.463, "energy_above_hull_meV_per_atom": 44, "cohesive_energy_eV_per_atom": 4.12, "band_gap_eV": 0.0, "states_at_fermi_level_per_eV_per_atom": 0.37, "unenhanced_sommerfeld_coefficient_mJ_per_K2_per_mol_of_atoms": 0.86, "density_g_per_cm3": 7.18, "volume_Å3_per_atom": 16.27, "magnetic_order": "ferrimagnetic", "kind_of_order_is_decided_in_this_method": true, "net_moment_μB_per_formula_unit": 0.78, "dimensions_of_bonding": 3, "is_polar": false, "nearest_neighbours_Å": {"Co–Ga": 2.38, "Y–Ga": 2.96}, "neighbours": {"Y": "10 Ga at 2.96 to 3.36 Å and 4 Co (1 at 3.00, 2 at 3.05 and 1 at 3.17 Å)", "Co1": "6 Ga (4 at 2.46 and 2 at 2.56 Å) and 2 Co at 2.74 Å", "Co2": "5 Ga (1 at 2.38, 2 at 2.40 and 2 at 2.43 Å) and 4 Y (1 at 3.00, 2 at 3.05 and 1 at 3.17 Å)", "Ga1": "4 Co at 2.43 Å, 2 Ga at 2.74 Å and 4 Y at 3.10 Å", "Ga2": "3 Co (2 at 2.40 and 1 at 2.56 Å), 4 Ga (2 at 2.64 and 2 at 2.74 Å) and 4 Y (2 at 3.09 and 2 at 3.17 Å)", "Ga3": "3 Co (1 at 2.38 and 2 at 2.46 Å), 2 Ga at 2.64 Å and 4 Y (2 at 2.96, 1 at 2.99 and 1 at 3.36 Å)"}, "shortest_distances_of_other_pairs_Å": {"Y–Y": 3.86}, "lowest_mixture_of_other_formulas": [{"formula": "YGa2", "space_group": "P6/mmm", "share_of_atoms": 0.525, "formation_energy_eV_per_atom": -0.773, "structure_is_from": "the Materials Project"}, {"formula": "YCo6Ga6", "space_group": "Immm", "share_of_atoms": 0.325, "formation_energy_eV_per_atom": -0.31, "structure_is_from": "the Materials Project"}, {"formula": "Co", "share_of_atoms": 0.15}], "energy_above_that_mixture_meV_per_atom": 44}, "structure": {"cell": {"a": 9.636, "b": 12.345, "c": 5.472}, "sites": [["Y", "8j", 0.2252, 0.3586, 0], ["Co", "4a", 0, 0, 0.25], ["Co", "8j", 0.0861, 0.648, 0], ["Ga", "4b", 0.5, 0, 0.25], ["Ga", "8g", 0, 0.2072, 0.25], ["Ga", "8j", 0.1786, 0.0888, 0]], "relaxed_in": "r²SCAN", "before_relaxation": {"source": "a calculated one from the Open Quantum Materials Database", "space_group": "Ibam", "cell": {"a": 9.612, "b": 12.421, "c": 5.517}, "sites": [["Y", "8j", 0.2238, 0.3557, 0], ["Co", "4a", 0, 0, 0.25], ["Co", "8j", 0.0847, 0.6496, 0], ["Ga", "4b", 0.5, 0, 0.25], ["Ga", "8g", 0, 0.2041, 0.25], ["Ga", "8j", 0.18, 0.0838, 0]]}}, "notes_on_the_results": {"notes": ["The relaxed crystal is itself among the listed phases, one from OQMD."]}, "run_times": {"relaxation_and_ground_state": ["The learned potential PET-OMat, first guess at the structure, which DFT may not use (20 atoms): 10 s on 4 vCPUs (AMD EPYC).", "r²SCAN single point, with its SCF unconverged, 2 runs (20 atoms, 45 k-points, spin-polarised): 7.4 to 8.6 min each on 4 vCPUs (Intel Xeon).", "r²SCAN single point, 3 runs (20 atoms, spin-polarised): from 2.3 min (45 k-points) to 13 min (160 k-points, light settings) on 16 vCPUs, summing to 19 min.", "r²SCAN relaxation, 6 runs: from 19 s (20 atoms, 135 k-points, 5 steps) to 2.0 min (20 atoms, 135 k-points, spin-polarised, 6 steps) on 16 vCPUs, summing to 6.4 min.", "r²SCAN single point, 29 runs: from 11 s (20 atoms, 160 k-points, light settings) to 3.9 min (40 atoms, 96 k-points, spin-polarised, light settings) on 16 vCPUs, summing to 35 min.", "r²SCAN single point with band energies (20 atoms, 288 k-points, bands at 139 k-points, spin-polarised): 3.1 min on 16 vCPUs (Intel Xeon).", "Together these used 18 vCPU-hours."]}}